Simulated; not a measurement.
{"formula": "Ta3MoCr8", "space_group": "P3m1", "property": "plasma frequency and Fermi velocity", "method": {"name": "r²SCAN", "program": "The DFT code and BoltzTraP2 26.3.1", "known_error": "In our tests on 28 metals, its plasma frequencies missed the measured ones by 13% in the median and were mostly too high, most of all in the magnets Fe and FeSn, at 1.7 and 2.6 times the measured."}, "notes": ["BoltzTraP2 interpolated the bands from 419 irreducible k-points. The sums over the Fermi surface are at 300 K, without spin–orbit coupling. The plasma frequency is Drude's, unscreened. All electrons are taken to have one mean free path λ, which isn't calculated. Correlations that make electrons heavier are left out.", "The remaining notes are on the crystal's structure and ground state.", "r²SCAN puts the magnetic metals Cr, Fe and Co too low in energy beside many of their compounds, so one that has been made can seem unstable, most of all where that element is among its competing phases."], "structure": {"cell": {"a": 4.851, "c": 7.947}, "sites": [["Ta", "1a", 0, 0, 0], ["Ta", "1a", 0, 0, 0.3832], ["Ta", "1b", "1/3", "2/3", 0.5054], ["Mo", "1b", "1/3", "2/3", 0.8864], ["Cr", "1c", "2/3", "1/3", 0.4454], ["Cr", "1c", "2/3", "1/3", 0.9421], ["Cr", "3d", 0.4966, 0.5034, 0.1927], ["Cr", "3d", 0.8365, 0.1635, 0.6948]], "relaxed_in": "r²SCAN", "starting_structure": "a calculated one from the Alexandria database"}, "values": {"plasma_frequency_eV": 2.82, "rms_fermi_velocity_1e5_m_per_s": 2.07, "resistivity_times_mean_free_path_1e-16_ohm_m2": 13.6, "lowest_plasma_frequency_eV": 2.79, "highest_plasma_frequency_eV": 2.87, "resistivity_times_mean_free_path_along_best_axis_1e-16_ohm_m2": 12.6, "resistivity_times_mean_free_path_along_worst_axis_1e-16_ohm_m2": 14.2}, "ground_state": {"method": "r²SCAN", "program": "dft", "energy_above_hull_meV_per_atom": 179, "magnetic_order": "none"}, "notes_on_the_results": {"notes": ["The plasma frequency is 2.79 eV in the ab plane and 2.87 along c, with a root mean square of 2.82. On their own k-mesh, these sums have 0.96 states per eV and atom at the Fermi level.", "The resistivity times λ is 14.2 × 10⁻¹⁶ Ω m² in the ab plane and 12.6 along c, with a harmonic mean of 13.6."]}, "run_times": {"this_property": ["r²SCAN single point with band energies (12 atoms, 320 k-points, bands at 69 k-points): 37 s on 4 vCPUs (AMD EPYC).", "r²SCAN single point with band energies, 4 runs (12 atoms, 320 k-points): from 16 s (bands at 173 k-points) to 30 s (bands at 419 k-points) on 16 vCPUs (AMD EPYC), summing to 1.7 min.", "BoltzTraP2, band interpolation and Boltzmann transport, 3 runs (12 atoms, 10 bands): from 6 s (173 irreducible k-points) to 7 s (419 irreducible k-points) on 4 vCPUs (AMD EPYC), summing to 20 s.", "Together these used 31 vCPU-minutes."]}}